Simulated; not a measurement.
{"formula": "LiAgPtCl6", "space_group": "P-31c", "property": "effective masses", "method": {"name": "r²SCAN without spin–orbit coupling or phonons, as the bare bands' conductivity masses, averaged over each edge's carriers at 300 K", "program": "The DFT code and BoltzTraP2 26.3.1", "known_error": "We have no test on the edges of a gap that may lie between d levels, whose masses depend strongly on the functional."}, "notes": ["A carrier's mass is the harmonic mean over directions.", "The distance to the next band is the least at one k-point, among the states within 0.1 eV of the edge.", "Spin–orbit coupling on its heavy atoms can change the masses markedly.", "Spin–orbit coupling splits a degenerate valence top, and can make the holes' density-of-states mass lighter.", "Coordinates of k are in the reciprocal axes of the conventional cell.", "The remaining notes are on the crystal's structure and ground state.", "r²SCAN puts Cu's and Ag's filled d levels too high, so such a compound's gap is typically 1 to 2 eV too narrow, and can close."], "values": {"electron_mass_mₑ": 2.2, "electron_masses_by_direction_mₑ": {"in the ab plane": 3.5, "along c": 1.3}, "electron_density_of_states_mass_mₑ": 6.6, "effective_density_of_conduction_states_at_300_K_per_cm3": 4.3e+20, "conduction_bottom_at": "near k = (0.43, −0.19, 0.33)", "distance_to_the_next_conduction_band_eV": 0.0, "hole_mass_mₑ": 1.5, "hole_masses_by_direction_mₑ": {"in the ab plane": 2.0, "along c": 1.0}, "hole_density_of_states_mass_mₑ": 3.4, "effective_density_of_valence_states_at_300_K_per_cm3": 1.6e+20, "valence_top_at": "Γ", "distance_to_the_next_valence_band_eV": 0.0}, "structure": {"cell": {"a": 6.262, "c": 11.66}, "sites": [["Li", "2c", "1/3", "2/3", 0.25], ["Ag", "2b", 0, 0, 0], ["Pt", "2d", "2/3", "1/3", 0.25], ["Cl", "12i", 0.0227, 0.3667, 0.6339]], "relaxed_in": "r²SCAN", "starting_structure": "a calculated one from the Alexandria database"}, "ground_state": {"method": "r²SCAN", "program": "dft", "energy_above_hull_meV_per_atom": 17, "magnetic_order": "none"}, "notes_on_the_results": {"notes": ["Two bands meet at the valence top, to within 5 meV."]}, "run_times": {"this_property": ["r²SCAN single point with band energies, 5 runs (18 atoms, 32 k-points): from 8 s (bands at 28 k-points) to 1.8 min (bands at 320 k-points) on 16 vCPUs (Intel Xeon), summing to 3.0 min.", "r²SCAN single point with band energies (18 atoms, 32 k-points, bands at 1 k-point): 21 s on 4 vCPUs (Intel Xeon).", "BoltzTraP2, band interpolation and Boltzmann transport (18 atoms, 8 bands, 429 irreducible k-points): 5 s on 4 vCPUs (Intel Xeon).", "Together these used 50 vCPU-minutes."]}}